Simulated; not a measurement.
{"formula": "Y2CoPdGe4", "space_group": "Amm2", "property": "orbital make-up of the electronic states", "method": {"name": "r²SCAN, with Löwdin's projections of the states", "program": "our DFT code", "known_error": "In our tests on 61 crystals, our DFT code and VASP agreed within 0.05 eV on a centre and 1 point on a share nine times in ten, but another choice of orbitals often changes a share by 10 to 60% of itself, and typically moves a centre by 0.1 eV, or by 0.3 for an early metal's d and 0.7 for a metal's p."}, "notes": ["Our DFT code projects the states on free atoms' orbitals, made orthogonal by Löwdin's method, and our own script averages over energy, so counts and shares are approximate.", "A shell's centre is the mean energy of the middle 80% of its filled states, over all its element's atoms, and its marks are the means around their 10% and 90% points. Its count includes its share of the bonds, so a formally empty shell has one too.", "Energies are from the Fermi level, and states are counted down to −12 eV, or −17 for Y 4d, Ge 4s and Ge 4p. A shell may have gaps between its marks, so its centre is a mean and needn't be a level. Weight in a distant band can pull a mark far out, and the centre too.", "Densities of states are of both spins, and are converged to about 5%, except beside narrow peaks and in dips. Those at the Fermi level are averaged over about 0.1 eV, so beside a steep edge they take in its tail.", "The rest of the states lies in shells that aren't named, such as most elements' outer s, or in no orbital, as between the atoms. Most metals' empty p shells aren't projected on, so their neighbours' counts and shares take in part of that weight.", "The d shell of Y is wide enough to take in part of the neighbours' states, so its weight in the filled states and at the Fermi level can be too high.", "The remaining notes are on the crystal's structure and ground state.", "r²SCAN puts the magnetic metals Cr, Fe and Co too low in energy beside many of their compounds, so one that has been made can seem unstable, most of all where that element is among its competing phases."], "values": {"filled_shells": {"Y 4d": {"electrons_per_atom": 2.1, "centre_eV": -2.64, "lower_mark_eV": -8.4, "upper_mark_eV": -0.4}, "Co 3d": {"electrons_per_atom": 8.0, "centre_eV": -1.73, "lower_mark_eV": -3.5, "upper_mark_eV": -0.6}, "Pd 4d": {"electrons_per_atom": 9.2, "centre_eV": -4.21, "lower_mark_eV": -5.9, "upper_mark_eV": -2.4}, "Ge 4s": {"electrons_per_atom": 1.4, "centre_eV": -9.16, "lower_mark_eV": -11.3, "upper_mark_eV": -3.9}, "Ge 4p": {"electrons_per_atom": 2.9, "centre_eV": -3.51, "lower_mark_eV": -7.4, "upper_mark_eV": -0.9}}, "states_at_the_fermi_level_per_eV_per_atom": 0.38, "mean_states_per_eV_per_atom_in_ranges_from_the_fermi_level": {"−1.5 to 0 eV": 0.64, "−0.3 to 0 eV": 0.46, "0 to 0.3 eV": 0.37, "0 to 1.5 eV": 0.34}, "shares_at_the_fermi_level_percent": {"Y 4d": 30, "Ge 4p": 29, "Co 3d": 23, "Pd 4d": 6, "Ge 4s": 5, "the rest": 6}, "states_at_the_fermi_level_per_eV_per_atom_of_its_element": {"Y 4d": 0.45, "Co 3d": 0.7, "Pd 4d": 0.18, "Ge 4s": 0.042, "Ge 4p": 0.22}}, "structure": {"cell": {"a": 4.249, "b": 4.144, "c": 16.777}, "sites": [["Y", "2a", 0, 0, 0], ["Y", "2b", 0.5, 0, 0.2137], ["Co", "2a", 0, 0, 0.7874], ["Pd", "2b", 0.5, 0, 0.4307], ["Ge", "2a", 0, 0, 0.3511], ["Ge", "2a", 0, 0, 0.6525], ["Ge", "2b", 0.5, 0, 0.5737], ["Ge", "2b", 0.5, 0, 0.847]], "relaxed_in": "r²SCAN", "starting_structure": "a calculated one from the Open Quantum Materials Database"}, "ground_state": {"method": "r²SCAN", "program": "our DFT code", "energy_above_hull_meV_per_atom": 30, "magnetic_order": "none"}, "notes_on_the_results": {"notes": ["Within 1.5 eV of the Fermi level the density of states, per eV and atom and averaged over about 0.1 eV, is highest (0.99) at −0.95 eV. It stays above half of that from −1.33 to −0.43 eV. Within 1.5 eV of the Fermi level it is lowest (0.27) at +1.15 eV."]}, "run_times": {"this_property": ["Our DFT code, r²SCAN single point with density of states (8 atoms, 9×9×9 k-mesh, 16×16×16 k-mesh for the density of states): 62 s on 16 vCPUs (AMD EPYC)."]}}